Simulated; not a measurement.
{"formula": "TlPdPaSe3", "space_group": "Cmcm", "property": "relaxed structure and formation energy", "method": {"name": "r²SCAN+rVV10", "program": "dft", "known_error": "On compounds of Pa to Cm in our tests, with or without rVV10, it missed over 50 measured formation enthalpies by 0.07 to 0.08 eV per atom and 147 volumes by 2.2% on average. Its competing phases and elements may have used any of our builds. Put on one zero, their energies agreed within 0.13 meV per atom in nine of ten, but about one magnetic run in fifty ended in another state."}, "notes": ["A learned potential took the relaxation's first steps, and DFT finished it. No distortion of lower symmetry was looked for, except any that an order of spins or orbitals brings, so the crystal may be unstable against one.", "The values with spin–orbit coupling rest on a further run, with no atom moved. All the others leave it out. With Pa to Cm we haven't tested the coupling's effect on the formation energy against measurement, and it can differ much between functionals and between programs.", "The hull is built from a list of measured and predicted phases of these elements, in the same method. Most of those were relaxed by a learned potential and then loosely by DFT, which in a few left the potential's cell as it was.", "In our tests the cohesive energies of 22 transition metals missed by 0.4 eV per atom on average, and a compound carries its elements' errors in proportion.", "In our tests the cohesive energies of Th to Cm missed by up to 1 eV per atom.", "Without spin–orbit coupling, which lowers free atoms of Tl, Pb, Bi and Po, the cohesive energy is too high.", "A label such as Se1 counts that element's sites, in the structure's order.", "Our list of phases has no other structure of this formula, so none was compared.", "Few compounds of Pa have been made, so a missing competing phase is likelier than usual.", "Protactinium has no stable isotope, so this crystal is radioactive.", "Without spin–orbit coupling, a narrow gap in r²SCAN+rVV10 of a compound of Sb, Te, Hg or Tl can be too wide as well as too narrow.", "With spin–orbit coupling a gap in r²SCAN+rVV10 is usually too narrow, so it needn't be nearer the real one than the gap without."], "caution": "Some of these results are doubtful; see the notes after them.", "structure": {"cell": {"a": 4.073, "b": 14.17, "c": 10.499}, "sites": [["Tl", "4c", 0, 0.2428, 0.25], ["Pd", "4c", 0, 0.5442, 0.25], ["Pa", "4a", 0, 0, 0], ["Se", "4c", 0, 0.9326, 0.25], ["Se", "8f", 0, 0.3657, 0.541]], "relaxed_in": "r²SCAN+rVV10", "before_relaxation": {"source": "a calculated one from the Alexandria database", "space_group": "Cmcm", "cell": {"a": 4.105, "b": 14.643, "c": 10.574}, "sites": [["Tl", "4c", 0, 0.2378, 0.25], ["Pd", "4c", 0, 0.5433, 0.25], ["Pa", "4a", 0, 0, 0], ["Se", "4c", 0, 0.9346, 0.25], ["Se", "8f", 0, 0.3695, 0.5404]]}}, "values": {"formation_energy_eV_per_atom": -1.115, "energy_above_hull_meV_per_atom": 0, "cohesive_energy_eV_per_atom": 4.74, "band_gap_eV": 0.64, "gap_is_direct": false, "least_direct_gap_eV": 0.78, "density_g_per_cm3": 8.53, "volume_Å3_per_atom": 25.25, "magnetic_order": "none", "formation_energy_with_spin_orbit_eV_per_atom": -1.097, "band_gap_with_spin_orbit_eV": 0.46, "least_direct_gap_with_spin_orbit_eV": 0.61, "dimensions_of_bonding": 3, "is_polar": false, "nearest_neighbours_Å": {"Pd–Se": 2.54, "Pa–Se": 2.79, "Tl–Se": 3.37}, "neighbours": {"Tl": "8 Se (6 at 3.37 and 2 at 3.52 Å) and 2 Pd at 3.47 Å", "Pd": "4 Se (2 at 2.54 and 2 at 2.58 Å), 4 Pa at 3.38 Å and 2 Tl at 3.47 Å [PdSe₄ tetrahedron, angles 104 to 120°]", "Pa": "6 Se (2 at 2.79 and 4 at 2.82 Å) and 4 Pd at 3.38 Å [PaSe₆ octahedron, angles 85 to 95°]", "Se1": "2 Pd at 2.58 Å, 2 Pa at 2.79 Å and 2 Tl at 3.37 Å", "Se2": "1 Pd at 2.54 Å, 2 Pa at 2.82 Å and 3 Tl (2 at 3.37 and 1 at 3.52 Å)"}, "lowest_mixture_of_other_formulas": [{"formula": "TlPa2Se5", "space_group": "I4/mcm", "share_of_atoms": 0.667, "formation_energy_eV_per_atom": -1.406, "structure_is_from": "Alexandria"}, {"formula": "Pd3Tl2Se2", "space_group": "R-3m", "share_of_atoms": 0.236, "formation_energy_eV_per_atom": -0.397, "structure_is_from": "the Materials Project"}, {"formula": "Pd3Tl", "space_group": "I4/mmm", "share_of_atoms": 0.063, "formation_energy_eV_per_atom": -0.26, "structure_is_from": "the Materials Project"}, {"formula": "Pd17Se15", "space_group": "Pm-3m", "share_of_atoms": 0.034, "formation_energy_eV_per_atom": -0.371, "structure_is_from": "the Materials Project"}], "energy_above_that_mixture_meV_per_atom": -55}, "notes_on_the_results": {"notes": ["With a gap as narrow as this crystal's, r²SCAN+rVV10 can put the wrong valley lowest, as it does in Ge.", "Through its 8 Se, Tl shares faces with 2 Tl, edges with 4 Tl, 3 Pd and 6 Pa, and corners with 4 Pd and 4 Pa. Through its 4 Se, Pd shares edges with 3 Tl and 4 Pa, and corners with 4 Tl and 2 Pd (Pd–Se–Pd 104°). Through its 6 Se, Pa shares edges with 6 Tl, 4 Pd and 2 Pa, and corners with 4 Tl and 2 Pa (Pa–Se–Pa 140°).", "The formation energy is relative to hcp Tl, fcc Pd (ferromagnetic in r²SCAN+rVV10, unlike the real metal; the moments lower that metal by about 10 meV per Pd atom), tetragonal Pa and trigonal Se.", "The relaxed crystal is itself among the listed phases, one from Alexandria.", "No moments survive from a start with parallel spins.", "The band gap is indirect, from Γ to a point near k = (0.41, 1, 0). The least direct gap lies at Γ. Here k is in the reciprocal axes of the conventional cell.", "Spin–orbit coupling changes the gap by at most a third, and on average narrows the direct gaps by under a third of the least one, so the bands are taken not to be inverted by it."]}, "run_times": {"relaxation_and_ground_state": ["The learned potential PET-MAD, first guess at the structure, which DFT may not use (12 atoms): 13 s on 4 vCPUs (Intel Xeon).", "r²SCAN+rVV10 single point, 2 runs (12 atoms, 48 k-points): 13 s (spin-polarised) and 18 s on 4 vCPUs.", "r²SCAN+rVV10 single point (12 atoms, 192 k-points): 14 s on 16 vCPUs (Intel Xeon).", "r²SCAN+rVV10 relaxation, 3 runs (12 atoms): from 10 s (81 k-points, 2 steps) to 18 s (81 k-points, 7 steps) on 16 vCPUs (Intel Xeon), summing to 38 s.", "r²SCAN+rVV10 single point with band energies (12 atoms, 96 k-points, bands at 100 k-points): 14 s on 16 vCPUs (Intel Xeon).", "r²SCAN+rVV10 single point with band energies (12 atoms, 96 k-points, bands at 11 k-points): 41 s on 4 vCPUs (Intel Xeon).", "r²SCAN+rVV10+SOC single point with band energies, 2 runs (12 atoms, 48 k-points): 17 s (with a search for the band edges over many further k-points) and 19 s (bands at 13 k-points) on 16 vCPUs (Intel Xeon).", "Together these used 33 vCPU-minutes."]}}